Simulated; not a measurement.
{"step": "Ir(CH2CHCH)* → Ir* + CH2CHCH*", "face": "Ir(211)", "about": "Part of a network of reactions for the thermal atomic layer deposition of Ir on itself. The slab was cut from the crystal at rev-vdW-DF2's lattice (a = 3.859 Å), and is 8.5 Å thick, with its lowest 50% of atoms held. It has (111) terraces three atoms wide, between (100) steps. In rev-vdW-DF2's tests of this slab with Cl, CO and an adatom, a finer k-mesh than the energies' moved an energy of adsorption by up to 0.008 eV (0.4%), a wider cell (where the site was the same) by 0.009 eV (0.5%), and more held layers by 0.02 eV (1.2%), where the percentages are of those energies' mean size.", "method": "Plane-wave PAW DFT in our DFT code. rev-vdW-DF2 made the structures and vibrations, from starts that learned potentials proposed, and r²SCAN+rVV10, optB88-vdW and RPBE are single points on those structures. optB88-vdW is close kin to rev-vdW-DF2, so their agreement shows little, and RPBE has no dispersion, so it binds large fragments too weakly. A star marks what is adsorbed. Each fragment is alone in its cell on a clean face, where a film that grows is crowded and rough. Energies are electronic, with no zero-point energy unless they say so. The slab is Ir72, with its lowest 36 atoms held, in a cell of 1.09 nm² by 25 Å, with a dipole correction. Its k-mesh is 2×2 shifted for structures and 3×3 shifted for energies, which are extrapolated from a Gaussian smearing of 0.2 eV. Each energy had a search for lower electronic states. rev-vdW-DF2's also tested for a magnet, and the other methods have spin only where it found one. Wavenumbers are with the slab held still, so by the reduced mass the stretch of a bond to one of its atoms is too low, by up to about half where that atom is much the lighter. Reactants and products are each at their lowest found, and apart, from runs that aren't among those timed here. Atoms count as bonded within 1.22 times the sum of their covalent radii plus 0.1 Å, and hollows of different stacking aren't told apart.", "search": "The learned potential PET-MAD began 32 scans, and refined the lowest, which it also tried at 24 other places. Another learned potential climbed from 32 copies of the lowest tops. DFT tried 3 of the lowest paths, and a lower one may exist. Moves between sites and conformers are taken to be faster than the step. One calculator jumped between all these structures, which is the likely cause of any warning on its trajectory's energy.", "known_errors": ["Against 15 barriers of small molecules on Ru, Rh, Ir and NiAl, derived from measurements (three are those of functionals that match molecular beams, one of them RPBE), the mean absolute error was 0.41 eV (46% of the mean size) in rev-vdW-DF2, 0.50 (55%) in r²SCAN+rVV10, 0.35 (39%) in optB88-vdW and 0.16 (18%) in RPBE. On average rev-vdW-DF2 put the 7 from the gas 0.56 eV (77%) too low, the 5 splittings on the surface 0.29 eV (31%) too low and the 3 recombinations 0.28 eV (22%) too high. In rev-vdW-DF2, 29 differences between them of over 0.2 eV (0.87 on average) were 58% off, and 86% had the right sign. So rev-vdW-DF2 missed our pass mark (0.2 eV and 25%, with differences under 50% off and 85% right in sign). RPBE met it. Trends between faces are barely tested. No measured case had a halogen, a precursor or a large ligand, or was on Mo or a silicide.", "In all 26 whole reactions that were checked against tabulated enthalpies (of metal halides, carbonyls and RuO₄), all four methods put the way from the gaseous precursor to the film too far uphill, by a mean 1.6 to 1.9 eV a molecule (47% to 57% of the mean size). Their spread doesn't show this error, and how it's shared among the steps is unknown.", "A random 162 steps were searched again on PET-MAD alone, about three times as hard and from another seed. In rev-vdW-DF2 its top was over 0.1 eV lower (about 14% of a typical barrier) in 24, and that much higher in 11. Only 10 of the lower ones were converged saddles that lead to the products, and those were at most 0.5 eV lower.", "As a test of the program alone, VASP made r²SCAN+rVV10 single points on the same structures for 1099 steps of smaller fragments without spin. Its barriers differed from our DFT code's by a mean 0.004 eV (0.6% of their mean size), and by at most 0.03."], "outcome": "The top is a saddle that was converged on DFT's forces, with a negative curvature along its mode. DFT relaxations from its two sides gave the structures before and after it. Those could stop at 0.05 eV/Å, so either may be a shelf and no true minimum.", "top_above_the_reactants_eV": {"rev-vdW-DF2": 0.76, "r²SCAN+rVV10": 0.81, "optB88-vdW": 0.74, "RPBE": 0.78, "range": "0.07 eV, 9% of their mean size (0.07 eV without RPBE)"}, "reaction_energy_eV": {"rev-vdW-DF2": 0.03, "r²SCAN+rVV10": 0.01, "optB88-vdW": 0.03, "RPBE": 0.09, "range": "0.08 eV, of values near zero (0.02 eV without RPBE)", "signs": "too near zero to tell"}, "rates": {"about": "By transition-state theory, at kT/h over the highest in free energy of the top and the two sides, with no tunnelling, diffusion or count of equivalent paths. Where two fragments meet, a constant is per site, and is to be multiplied by both coverages. The adsorbate's atoms vibrate harmonically on a rigid slab, with imaginary modes and those under 50 cm⁻¹ raised to that, which understates the entropy of what is loosely bound.", "°C": [200, 300, 400], "forward": {"rev-vdW-DF2_zero_point_change_to_the_top_eV": -0.02, "rev-vdW-DF2_prefactor_over_the_top_at_300_°C_per_s": "7.3e+12", "log10_rate_constant_per_s": {"rev-vdW-DF2": [4.9, 6.3, 7.3], "r²SCAN+rVV10": [4.4, 5.9, 6.9], "optB88-vdW": [5.1, 6.5, 7.5], "RPBE": [4.7, 6.1, 7.2], "range": [0.7, 0.6, 0.6], "range_without_RPBE": [0.7, 0.6, 0.6]}}, "backward": {"rev-vdW-DF2_zero_point_change_to_the_top_eV": -0.04, "rev-vdW-DF2_prefactor_over_the_top_at_300_°C_per_s": "1.7e+13", "log10_rate_constant_per_s": {"rev-vdW-DF2": [5.8, 7.1, 8.1], "r²SCAN+rVV10": [5.0, 6.5, 7.6], "optB88-vdW": [6.0, 7.3, 8.3], "RPBE": [6.2, 7.5, 8.4], "range": [1.2, 1.0, 0.8], "range_without_RPBE": [1.0, 0.8, 0.7]}}}, "in_rev-vdW-DF2": {"apart": {"Ir(CH2CHCH)*": "Ir to 5 Ir; C to 2 Ir", "Ir*": "Ir to 5 Ir", "CH2CHCH*": "C to 2 Ir; C to 1 Ir (×2)"}, "along_the_path": {"before": {"eV_against_the_top_on_the_structures_mesh": -0.7, "parting_Ir1–C2_Å": 2.04, "bonded": "Ir to 5 Ir; C to 1 Ir (×3)"}, "top": {"eV_against_the_top_on_the_structures_mesh": 0.0, "parting_Ir1–C2_Å": 2.82, "bonded": "Ir to 5 Ir; C to 1 Ir (×3)"}, "after": {"eV_against_the_top_on_the_structures_mesh": -0.44, "parting_Ir1–C2_Å": 3.85, "bonded": "Ir to 5 Ir; C to 2 Ir; C to 1 Ir (×2)"}}, "at_the_top": {"bonds_to_the_slab_Å": {"Ir1–Ir(s)": [2.55, 2.59, 2.63, 2.63, 2.7], "C2–Ir(s)": [1.93], "C4–Ir(s)": [2.33], "C6–Ir(s)": [2.14]}, "own_bonds_Å": {"C2–H3": 1.1, "C2–C4": 1.44, "C4–H5": 1.1, "C4–C6": 1.43, "C6–H7": 1.09, "C6–H8": 1.09}, "bader_charge_e": -0.18, "bader_charges_e": {"Ir1": -0.04, "C2": -0.21, "H3": 0.07, "C4": -0.08, "H5": 0.06, "C6": -0.1, "H7": 0.06, "H8": 0.05}, "work_function_eV": {"clean": 5.53, "with_it": 4.83}, "d_band_centre_of_the_bonded_atoms_when_clean_eV": -2.07, "largest_move_of_a_slab_atom_Å": 0.14, "wavenumbers_cm-1": "143i 102 105 108 146 151 242 415 458 592 653 756 827 935 943 1003 1160 1179 1336 1420 2992 2998 3027 3094", "structure_Å": "Ir1 0.00 0.00 0.75; C2 -2.51 -0.42 1.96; H3 -2.17 -1.09 2.76; C4 -3.57 0.53 2.21; H5 -4.34 0.20 2.92; C6 -3.59 1.90 1.81; H7 -2.65 2.37 1.51; H8 -4.29 2.57 2.32; Ir(s) 1.24 -0.79 -1.37; Ir(s) -0.96 0.97 -1.40; Ir(s) 1.51 1.77 -0.62; Ir(s) -2.40 -0.86 0.08; Ir(s) -0.23 -2.51 0.03; Ir(s) -4.48 0.96 0.10"}}, "run_times": ["a search for a fragment's poses with the learned potential PET-MAD (80 atoms): 595 s on 16 vCPUs (AMD EPYC).", "a search for a step's saddles with the learned potential PET-MAD (80 atoms): 1,932 s on 16 vCPUs (Intel Xeon).", "rev-vdW-DF2 search for a saddle and its ends in our DFT code, with the learned potential PET-MAD choosing the steps, 2 runs (80 atoms): 462 to 843 s each on 16 vCPUs (AMD EPYC).", "rev-vdW-DF2 relaxation of a slab in our DFT code (72 atoms): 37 s on 16 vCPUs (AMD EPYC).", "rev-vdW-DF2 single point on a slab in our DFT code, with a search for lower electronic states, 3 runs (72 to 80 atoms): 23 to 763 s each on 16 vCPUs (AMD EPYC, Intel Xeon).", "r²SCAN+rVV10 single point on a slab in our DFT code, with a search for lower electronic states, 2 runs (72 to 80 atoms): 120 to 213 s each on 16 vCPUs (AMD EPYC).", "optB88-vdW single point on a slab in our DFT code, with a search for lower electronic states, 2 runs (72 to 80 atoms): 46 to 48 s each on 16 vCPUs (AMD EPYC).", "RPBE single point on a slab in our DFT code, with a search for lower electronic states, 2 runs (72 to 80 atoms): 37 to 90 s each on 16 vCPUs (AMD EPYC).", "searches for saddles and their ends with a learned potential, and not DFT (80 atoms): 38 s on one shared H100.", "rev-vdW-DF2 force constants of an adsorbate by finite differences in our DFT code, 2 runs (80 atoms): 521 to 865 s each on 16 vCPUs (AMD EPYC, Intel Xeon)."]}